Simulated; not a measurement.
{"formula": "Mg3Cu5", "space_group": "P4/mmm", "property": "optical response and colour of a metal", "method": {"name": "r²SCAN", "program": "dft", "known_error": "In our tests on 21 metals, its reflectance near 633 nm missed the measured one by 4 percentage points in the median, but by 19 to 28 in copper, TiN and AuAl₂, and in an earlier test by 38 in VN."}, "notes": ["The spectrum is that of independent particles, without local fields or spin–orbit coupling. The free electrons' damping isn't calculated, but taken as 0.1 eV. The transitions between bands are smeared by 0.1 eV, and their lifetimes, which would smooth peaks and dips, are left out.", "A reflectance is a flat surface's at normal incidence, and the colour is that of its mirror reflection in daylight. They and ε are means over polarisations. The film is free-standing and has that mean ε, and the sunlight is AM1.5G. The sphere is far smaller than the wavelength, and a value for a range is a mean over photon energy. The dip is the lowest clear local minimum from 390 to 750 nm, and its place is only rough.", "r²SCAN puts the filled d bands of Cu too high, so any transitions from them begin too low, in a true metal by some tenths of an eV.", "The lowest plasmon is taken as the first energy at which ε₁ rises through zero with an ε₂ under 2, or under 5 if that zero is sharp. The strongest peak of energy loss can lie far higher. Over 8 eV ε₁ often grazes zero, so the plasmon can be many eV wide, and another zero could have counted. Its energy hasn't been tested against measurement."], "values": {"unscreened_plasma_energy_of_free_electrons_eV": 7.99, "polarisation_of_plasmon_and_onset": "none, as they are those of the mean ε", "lowest_plasmon_eV": 12.85, "interband_onset_eV": null, "reflectance_percent": {"450 nm": 70, "550 nm": 60, "633 nm": 79, "650 nm": 82}, "permittivity_at_633_nm": {"ε1": -12, "ε2": 6.3}, "dip_in_reflectance": {"wavelength_nm": 540, "reflectance_percent": 60}, "interband_ε2": {"0.5 eV": 60, "0.75 eV": 26, "1 eV": 13, "1.25 eV": 7.3, "1.5 eV": 4.9, "2 eV": 5.7, "3 eV": 5.6, "5 eV": 3.9}, "plasmonic_quality_−ε1/ε2_at_633_nm": 2.0, "colour_CIELAB": {"L*": 85, "a*": 10, "b*": -3, "C*": 10}, "sunlight_absorbed_by_an_opaque_piece_percent": 19, "daylight_through_a_10_nm_film_percent": 38, "width_of_hyperbolic_range_eV": 0.0, "absorption_of_a_small_sphere_in_water_um2_per_um3": {"400 to 700 nm": 23, "700 to 1350 nm": 1.4}, "mean_interband_ε2_from_800_to_2500_nm": 18}, "structure": {"cell": {"a": 3.073, "c": 12.015}, "sites": [["Mg", "1a", 0, 0, 0], ["Mg", "2h", 0.5, 0.5, 0.3671], ["Cu", "1b", 0, 0, 0.5], ["Cu", "2g", 0, 0, 0.2339], ["Cu", "2h", 0.5, 0.5, 0.1341]], "relaxed_in": "r²SCAN", "starting_structure": "a calculated one from the Open Quantum Materials Database"}, "ground_state": {"method": "r²SCAN", "program": "dft", "energy_above_hull_meV_per_atom": 88, "magnetic_order": "none"}, "notes_on_the_results": {"notes": ["With the transitions between bands, the lowest plasmon lies at 12.85 eV, where the mean ε₁ rises through zero and ε₂, with the free electrons' part, is 0.73.", "Up to 8 eV, the mean ε₂ of the transitions between bands has local peaks of 11 at 2.4 eV and 6.8 at 4.1 eV. It is already over 1 at 0.3 eV, the lowest energy that is looked at, so no onset is given. A clear window, in which it stays under 1 just above the plasmon, is looked for only where the plasmon lies under 5 eV.", "At 633 nm, depending on the polarisation, it reflects 81% across c and 76% along c, a contrast of 5 points.", "The absorption of a small sphere of it in water has no strong, clear peak between 0.5 and 5 eV, but rises to 135 μm² per μm³ by 5 eV. The sphere's plasmon needs ε₁ near −3.5 and a small ε₂."]}, "run_times": {"this_property": ["r²SCAN single point with independent-particle optics (8 atoms, 512 k-points, 128-point k-mesh for the optics, 101 bands, k·p interpolation between the k-points): 61 s on 4 vCPUs (AMD EPYC)."]}}